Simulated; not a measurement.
{"material": "amorphous SiO₂/largely crystalline HfO₂ with an oxide layer of 75% Lu and 25% Ga", "family": "dipole layers between amorphous silica and largely crystalline hafnia", "design": {"dopant": "Ga", "codopant": "Lu", "share": 75}, "added_cations_1e14_per_cm2": {"Ga": 1.81, "Lu": 5.44}, "method": "Learned potentials made this structure. NEP89 quenched the two films, and PET-MAD relaxed them, and then, with every mass set to 25 u, melted the middle of the stack at 5000 K, held it at 3200 K for 4.5 ps, cooled it to 1400 K in 9 ps and then to 100 K, and relaxed it. r²SCAN at 500 eV (PAW, Γ point, dipole correction) then relaxed it for up to 12 steps, towards 0.12 eV/Å. Atoms tagged 0 stayed where the potentials put them, and those tagged 2 moved as one body. The undoped stacks' and crystalline oxides' values were calculated beforehand in the DFT code, with the same PAW files. A threshold shift is the vacuum step of a blank, which is the same stack with a layer of HfO₂, less this stack's.", "check_against_measurements": "This method missed its check: for six elements, differences between mean shifts were 0.32 V off, where 0.25 was allowed and predicting no change gives 0.44. That supports a large change's direction, and not its size. The other quantities are unchecked. No measured shift was compared for Ga. No measured shift was compared for Lu.", "limits": "There is no silicon channel, gate metal or fixed charge, and the layer was put at the interface by hand. The potentials have no explicit long-range electrostatics. PET-MAD's energies favour large dipoles more than r²SCAN's do, so it probably exaggerates differences between layers. The slab's free faces can set its gap. The melt's height is fixed by an assumed volume for each oxide, which the added thickness mostly repeats.", "note": "This is one small glass. Its step scatters from glass to glass by 0.6 to 1.2 V, depending on the layer, so only the mean of many is a prediction. A state's shares are as the DFT code divides it among the atoms, and another division would give other shares.", "zero_of_the_shifts": "The blank only adds HfO₂ to HfO₂, which should shift nothing, yet its vacuum step lies 0.26 ± 0.05 V from that of the stack with no layer, for an unknown cause. So the zero of these shifts is unsure by about that much, and those from the blank were mostly more negative than the measured ones. This layer's mean shift is negative from the blank and positive from the stack with no layer, so the calculation doesn't show which way it moves a threshold.", "threshold_shift_of_all_cells_V": {"mean": -0.138, "standard_error": 0.07, "cells": 128, "mean_from_the_stack_with_no_layer": 0.127}, "r2SCAN": {"vacuum_step_hafnia_less_silica_eV": -2.486, "slab_gap_eV": 3.356, "highest_filled_state_shares": {"O": 0.93, "Si": 0.03, "Hf": 0.0, "Lu": 0.03, "Ga": 0.0}, "lowest_empty_state_shares": {"O": 0.39, "Si": 0.0, "Hf": 0.61, "Lu": 0.0, "Ga": 0.0}, "threshold_shift_V": 1.09, "largest_force_left_eV_per_angstrom": 0.072, "dopants": {"Ga": {"effective_coordination_number": 3.92, "oxygen_bond_angstrom": 1.829, "share_of_its_oxygens_on_Si": 0.75, "share_of_its_oxygens_on_Hf": 0.25}, "Lu": {"effective_coordination_number": 5.66, "oxygen_bond_angstrom": 2.22, "share_of_its_oxygens_on_Si": 0.48, "share_of_its_oxygens_on_Hf": 0.67}}, "Si_O_Si_bridges": 39, "oxygens_on_one_Si": 18, "O_O_bonds": 0}, "structure_from_the_learned_potentials": {"cell_angstrom": [10.5, 10.5, 29.0], "elements": "O O Si O Si O O O O O Si Si O O O O O O O Si O O Si O O O O O Si O O O O Si O Si O Si O O Si O O O Si O O O Si O Si Si Si Si Si O O O O O O O O O Si Si Si Si O Si O Si O O O Hf O O O O O O O Hf Hf O O O O O Hf Hf O O O O O O Hf Hf O O Hf O Hf O O Hf Hf O Hf Hf O O Hf O Hf O O Hf O O O O O O Hf O Hf O O Hf O O O Hf O Hf Hf O O Hf Hf O Lu Lu O O O O Lu Ga Lu O O O O O Lu O O Ga Lu O", "tags": "11101100100001111100010011001010101110101001101101000000001100000111111121221212111222211121221111211111122112211222122221212222112211121122211211111111111111111111", "positions_angstrom": [[0.739, 0.166, 15.956], [10.27, 4.71, 9.567], [1.365, 0.793, 9.314], [2.556, 7.418, 8.697], [0.513, 1.506, 14.996], [6.625, 3.266, 15.41], [2.048, 0.667, 7.87], [3.734, 3.728, 5.936], [1.372, 9.704, 9.789], [0.396, 8.59, 7.652], [4.088, 7.032, 8.346], [5.14, 9.681, 6.817], [4.251, 5.845, 7.259], [8.278, 1.97, 10.884], [8.279, 9.976, 11.798], [7.994, 4.043, 12.37], [0.249, 7.311, 9.914], [2.235, 4.643, 9.583], [7.866, 5.01, 7.547], [4.957, 4.532, 6.621], [5.914, 10.472, 8.019], [8.285, 10.475, 9.112], [1.022, 4.642, 8.51], [4.654, 8.32, 7.557], [7.32, 7.696, 12.554], [6.454, 8.95, 10.241], [7.579, 8.41, 7.848], [7.849, 2.363, 8.287], [7.497, 2.482, 12.213], [9.134, 9.117, 5.775], [2.426, 5.235, 17.94], [1.551, 3.405, 7.598], [7.068, 4.254, 9.903], [1.189, 8.236, 9.0], [5.693, 9.748, 12.691], [10.139, 5.99, 10.626], [3.533, 5.98, 12.245], [7.139, 3.821, 8.367], [4.252, 3.927, 10.674], [9.204, 5.132, 5.404], [2.711, 3.376, 10.57], [6.347, 9.361, 5.742], [3.873, 10.435, 6.144], [2.367, 1.861, 10.06], [6.975, 9.036, 11.796], [7.524, 7.031, 5.661], [6.005, 5.602, 11.791], [10.358, 1.454, 9.297], [2.306, 0.413, 6.286], [3.275, 8.543, 13.86], [7.704, 5.474, 5.999], [7.001, 9.549, 8.842], [0.225, 5.644, 5.792], [2.143, 3.384, 6.056], [7.676, 8.526, 6.222], [5.615, 3.677, 7.838], [6.231, 4.824, 5.592], [2.024, 1.841, 5.553], [4.678, 6.487, 9.756], [5.9, 2.358, 12.392], [0.423, 7.21, 5.336], [0.58, 5.734, 7.386], [1.295, 9.807, 5.62], [1.266, 4.502, 5.227], [0.193, 8.676, 6.061], [4.565, 5.487, 11.057], [7.432, 5.08, 11.237], [8.718, 1.483, 9.405], [8.549, 6.163, 10.847], [5.427, 3.706, 16.4], [4.532, 10.464, 14.919], [4.779, 9.193, 13.938], [9.196, 6.881, 21.938], [9.287, 0.167, 17.93], [7.446, 9.634, 23.712], [5.699, 8.345, 23.332], [5.687, 6.296, 18.341], [2.201, 4.361, 21.748], [6.116, 3.75, 17.868], [3.95, 1.951, 23.77], [1.826, 2.43, 14.995], [5.555, 0.444, 18.025], [4.424, 4.91, 15.944], [9.203, 3.103, 23.336], [0.448, 0.517, 22.238], [5.704, 4.353, 21.751], [0.452, 1.951, 23.765], [3.9, 0.422, 20.116], [7.456, 5.217, 20.124], [0.475, 0.019, 19.931], [9.197, 8.346, 23.33], [9.012, 9.578, 19.623], [3.944, 9.636, 23.706], [7.448, 7.194, 23.758], [4.021, 3.102, 19.472], [3.451, 7.515, 16.453], [3.84, 5.587, 20.093], [4.237, 8.489, 19.413], [7.448, 5.762, 22.232], [7.598, 6.968, 17.844], [0.662, 8.031, 16.177], [7.747, 8.466, 16.569], [5.783, 9.814, 19.599], [9.048, 5.548, 18.092], [3.913, 1.498, 18.144], [3.945, 7.196, 23.758], [3.948, 4.391, 23.704], [2.157, 4.023, 19.587], [0.016, 1.78, 18.07], [0.444, 9.637, 23.702], [3.947, 5.764, 22.232], [3.721, 6.899, 18.301], [8.908, 2.949, 18.255], [7.452, 1.949, 23.773], [3.949, 0.517, 22.244], [0.45, 4.392, 23.699], [2.203, 4.05, 16.059], [5.702, 9.604, 21.753], [2.199, 6.884, 21.934], [5.703, 3.1, 23.338], [2.201, 1.632, 21.95], [7.249, 8.418, 19.367], [5.698, 6.878, 21.942], [9.561, 8.079, 18.341], [2.196, 9.607, 21.748], [9.201, 4.356, 21.748], [2.201, 3.103, 23.334], [5.701, 1.628, 21.957], [9.647, 9.28, 16.436], [4.319, 2.478, 16.379], [9.199, 1.632, 21.952], [7.45, 0.515, 22.245], [0.402, 2.907, 19.795], [2.004, 3.477, 12.0], [1.957, 2.62, 17.854], [2.197, 8.348, 23.327], [0.503, 5.467, 19.991], [5.575, 4.605, 19.582], [0.447, 5.766, 22.226], [7.453, 4.39, 23.706], [9.192, 9.607, 21.752], [9.318, 4.323, 19.682], [2.346, 9.531, 19.61], [0.449, 7.196, 23.754], [2.483, 9.311, 15.813], [0.517, 6.51, 17.727], [0.32, 5.843, 12.069], [7.929, 1.586, 13.562], [7.509, 0.358, 20.166], [1.886, 7.766, 18.881], [7.637, 7.532, 14.566], [9.091, 0.134, 13.239], [3.957, 6.506, 14.499], [5.589, 7.94, 14.614], [2.176, 5.29, 14.473], [7.656, 5.925, 15.987], [0.347, 4.692, 16.417], [0.137, 1.011, 13.527], [8.693, 4.058, 16.348], [9.905, 2.21, 16.0], [8.957, 9.334, 14.547], [1.847, 5.134, 12.663], [5.844, 1.586, 14.289], [2.662, 10.412, 17.814]]}, "structure_after_r2SCAN": {"cell_angstrom": [10.5, 10.5, 29.0], "elements": "O O Si O Si O O O O O Si Si O O O O O O O Si O O Si O O O O O Si O O O O Si O Si O Si O O Si O O O Si O O O Si O Si Si Si Si Si O O O O O O O O O Si Si Si Si O Si O Si O O O Hf O O O O O O O Hf Hf O O O O O Hf Hf O O O O O O Hf Hf O O Hf O Hf O O Hf Hf O Hf Hf O O Hf O Hf O O Hf O O O O O O Hf O Hf O O Hf O O O Hf O Hf Hf O O Hf Hf O Lu Lu O O O O Lu Ga Lu O O O O O Lu O O Ga Lu O", "tags": "11101100100001111100010011001010101110101001101101000000001100000111111121221212111222211121221111211111122112211222122221212222112211121122211211111111111111111111", "positions_angstrom": [[1.136, 0.1, 15.75], [10.292, 4.689, 9.59], [1.377, 0.786, 9.311], [2.556, 7.418, 8.697], [0.896, 1.458, 14.815], [7.07, 3.199, 15.261], [2.048, 0.667, 7.87], [3.734, 3.728, 5.936], [1.381, 9.7, 9.792], [0.396, 8.59, 7.652], [4.088, 7.032, 8.346], [5.14, 9.681, 6.817], [4.251, 5.845, 7.259], [8.346, 1.967, 10.841], [8.579, 9.919, 11.69], [8.098, 4.054, 12.336], [0.276, 7.295, 9.926], [2.257, 4.649, 9.572], [7.866, 5.01, 7.547], [4.957, 4.532, 6.621], [5.914, 10.472, 8.019], [8.298, 10.474, 9.065], [1.022, 4.642, 8.51], [4.654, 8.32, 7.557], [7.478, 7.689, 12.466], [6.506, 9.022, 10.29], [7.579, 8.41, 7.848], [7.849, 2.363, 8.287], [7.654, 2.478, 12.2], [9.134, 9.117, 5.775], [2.857, 5.15, 17.796], [1.551, 3.405, 7.598], [7.047, 4.257, 9.907], [1.189, 8.236, 9.0], [6.093, 9.844, 12.831], [10.163, 5.979, 10.631], [3.566, 6.014, 12.119], [7.139, 3.821, 8.367], [4.284, 3.895, 10.658], [9.204, 5.132, 5.404], [2.724, 3.375, 10.557], [6.347, 9.361, 5.742], [3.873, 10.435, 6.144], [2.367, 1.858, 10.069], [7.22, 9.075, 11.762], [7.524, 7.031, 5.661], [6.023, 5.571, 11.821], [10.378, 1.452, 9.255], [2.306, 0.413, 6.286], [3.681, 8.461, 13.741], [7.704, 5.474, 5.999], [7.001, 9.549, 8.842], [0.225, 5.644, 5.792], [2.143, 3.384, 6.056], [7.676, 8.526, 6.222], [5.615, 3.677, 7.838], [6.231, 4.824, 5.592], [2.024, 1.841, 5.553], [4.757, 6.483, 9.72], [6.07, 2.337, 12.451], [0.423, 7.21, 5.336], [0.58, 5.734, 7.386], [1.295, 9.807, 5.62], [1.266, 4.502, 5.227], [0.193, 8.676, 6.061], [4.614, 5.46, 10.986], [7.463, 5.072, 11.226], [8.746, 1.473, 9.357], [8.568, 6.15, 10.804], [5.856, 3.645, 16.222], [4.818, 10.312, 15.02], [5.157, 9.116, 13.975], [9.632, 6.758, 21.794], [9.764, 0.094, 17.797], [7.882, 9.511, 23.567], [6.135, 8.222, 23.187], [6.107, 6.234, 18.201], [2.637, 4.238, 21.604], [6.569, 3.737, 17.68], [4.386, 1.828, 23.626], [2.212, 2.379, 14.852], [5.985, 0.353, 17.877], [4.818, 4.8, 15.733], [9.638, 2.979, 23.192], [0.884, 0.394, 22.093], [6.14, 4.23, 21.607], [0.888, 1.828, 23.62], [4.322, 0.343, 19.968], [7.888, 5.116, 19.996], [0.904, -0.09, 19.842], [9.633, 8.223, 23.186], [9.446, 9.499, 19.474], [4.38, 9.512, 23.561], [7.884, 7.07, 23.614], [4.481, 3.015, 19.286], [3.812, 7.383, 16.309], [4.272, 5.486, 19.947], [4.659, 8.42, 19.245], [7.884, 5.639, 22.087], [8.019, 6.904, 17.694], [1.02, 7.942, 16.035], [8.155, 8.422, 16.435], [6.21, 9.732, 19.452], [9.449, 5.472, 17.973], [4.334, 1.396, 17.979], [4.381, 7.072, 23.613], [4.384, 4.267, 23.559], [2.61, 3.93, 19.427], [0.452, 1.73, 17.877], [0.88, 9.513, 23.558], [4.382, 5.641, 22.087], [4.136, 6.82, 18.148], [9.325, 2.855, 18.131], [7.888, 1.826, 23.628], [4.385, 0.394, 22.099], [0.886, 4.269, 23.555], [2.592, 3.998, 15.912], [6.138, 9.481, 21.609], [2.635, 6.76, 21.789], [6.138, 2.976, 23.194], [2.637, 1.508, 21.805], [7.666, 8.349, 19.21], [6.134, 6.754, 21.797], [9.966, 8.001, 18.2], [2.632, 9.484, 21.603], [9.636, 4.233, 21.604], [2.637, 2.98, 23.19], [6.137, 1.505, 21.812], [10.048, 9.224, 16.273], [4.809, 2.363, 16.213], [9.635, 1.509, 21.808], [7.886, 0.391, 22.1], [0.852, 2.828, 19.617], [2.033, 3.508, 11.995], [2.416, 2.538, 17.695], [2.633, 8.224, 23.183], [0.94, 5.376, 19.853], [6.017, 4.531, 19.418], [0.883, 5.643, 22.082], [7.889, 4.267, 23.562], [9.628, 9.484, 21.607], [9.756, 4.239, 19.533], [2.768, 9.441, 19.466], [0.885, 7.073, 23.609], [2.857, 9.195, 15.699], [0.923, 6.432, 17.593], [0.335, 5.849, 12.096], [8.204, 1.542, 13.467], [7.941, 0.268, 20.029], [2.3, 7.676, 18.756], [8.04, 7.494, 14.43], [9.396, 0.137, 13.101], [4.338, 6.394, 14.249], [5.965, 7.854, 14.613], [2.476, 5.295, 14.395], [8.098, 5.879, 15.845], [0.744, 4.576, 16.35], [0.45, 1.021, 13.351], [9.048, 3.965, 16.238], [10.294, 2.14, 15.844], [9.349, 9.304, 14.395], [1.92, 5.183, 12.621], [6.133, 1.436, 14.286], [3.035, 10.337, 17.678]]}, "run_times": ["melt and quench of 2 cells with the learned potential PET-MAD, 64 runs (164 atoms): 2,304 to 6,166 s each on 4 vCPUs (AMD EPYC, Intel Xeon).", "r²SCAN relaxation, 128 runs (164 atoms): 111 to 1,505 s each on 16 vCPUs (AMD EPYC, Intel Xeon).", "HSE06 single point, 4 runs (164 atoms): 470 to 1,416 s each on 16 vCPUs (AMD EPYC, Intel Xeon)."]}